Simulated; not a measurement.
{"formula": "HfAuSi", "space_group": "C2/m", "property": "optical response and colour of a metal", "method": {"name": "r²SCAN", "program": "dft", "known_error": "In our tests on 21 metals, its reflectance near 633 nm missed the measured one by 4 percentage points in the median, but by 19 to 28 in copper, TiN and AuAl₂, and in an earlier test by 38 in VN."}, "notes": ["The spectrum is that of independent particles, without local fields or spin–orbit coupling. The free electrons' damping isn't calculated, but taken as 0.1 eV. The transitions between bands are smeared by 0.1 eV, and their lifetimes, which would smooth peaks and dips, are left out.", "A reflectance is a flat surface's at normal incidence, and the colour is that of its mirror reflection in daylight. They and ε are means over polarisations. The film is free-standing and has that mean ε, and the sunlight is AM1.5G. The sphere is far smaller than the wavelength, and a value for a range is a mean over photon energy.", "r²SCAN puts the filled d bands of Au too high, so any transitions from them begin too low, in a true metal by some tenths of an eV.", "The lowest plasmon is taken as the first energy at which ε₁ rises through zero with an ε₂ under 2, or under 5 if that zero is sharp. The strongest peak of energy loss can lie far higher. Over 8 eV ε₁ often grazes zero, so the plasmon can be many eV wide, and another zero could have counted. Its energy hasn't been tested against measurement."], "structure": {"cell": {"a": 9.755, "b": 3.93, "c": 6.616, "beta": 126.49}, "sites": [["Hf", "4i", 0.0732, 0, 0.3313], ["Au", "4i", 0.3317, 0, 0.9165], ["Si", "4i", 0.3555, 0, 0.3267]], "relaxed_in": "r²SCAN", "starting_structure": "a calculated one from the Open Quantum Materials Database"}, "values": {"unscreened_plasma_energy_of_free_electrons_eV": 3.65, "least_unscreened_plasma_energy_over_polarisations_eV": 3.14, "polarisation_of_plasmon_and_onset": "in the direction in which the crystal conducts best", "lowest_plasmon_eV": 16.52, "interband_onset_eV": null, "reflectance_percent": {"450 nm": 49, "550 nm": 52, "633 nm": 50, "650 nm": 50}, "permittivity_at_633_nm": {"ε1": 7.3, "ε2": 21}, "interband_ε2": {"0.5 eV": 50, "0.75 eV": 35, "1 eV": 24, "1.25 eV": 22, "1.5 eV": 21, "2 eV": 21, "3 eV": 14, "5 eV": 11}, "colour_CIELAB": {"L*": 77, "a*": -2, "b*": 2, "C*": 3}, "sunlight_absorbed_by_an_opaque_piece_percent": 47, "daylight_through_a_10_nm_film_percent": 21, "width_of_hyperbolic_range_eV": 0.0, "absorption_of_a_small_sphere_in_water_um2_per_um3": {"400 to 700 nm": 13, "700 to 1350 nm": 5.2}, "mean_interband_ε2_from_800_to_2500_nm": 29}, "ground_state": {"method": "r²SCAN", "program": "dft", "energy_above_hull_meV_per_atom": 12, "magnetic_order": "none"}, "notes_on_the_results": {"notes": ["The free electrons' plasma energy is 3.65 eV (4.2 nearly perpendicular to the bc plane, 3.5 at 9° from c and 3.1 along b). The plasmon is given for light polarised in the direction in which the crystal conducts best. That polarisation's ε₁ first rises through zero at 1.18 eV, but with an ε₂ of 22 that is too damped to count as a plasmon. The lowest zero that is sharp, or has little loss, is the plasmon at 16.52 eV.", "For light polarised in the direction in which the crystal conducts best, the ε₂ of the transitions between bands is already over 1 at 0.3 eV, the lowest energy that is looked at, so no onset is given. A clear window, in which it stays under 1 just above the plasmon, is looked for only where the plasmon lies under 5 eV.", "At 633 nm, depending on the polarisation, the reflectance runs from 48 to 53%, a contrast of 6 points by the unrounded values.", "The absorption of a small sphere of it in water has no strong, clear peak between 0.5 and 5 eV, but rises to 45 μm² per μm³ by 5 eV. The sphere's plasmon needs ε₁ near −3.5 and a small ε₂.", "From 2.41 eV to 3.82 eV, ε₁ is negative for one polarisation and positive for another, and that is the widest of several such stretches. But to count as hyperbolic it has to be larger in size than ε₂ in both, and no such range is 0.05 eV wide. Within that stretch it comes nearest at 2.92 eV, where ε is −1.9 + 17i at 22° from a and 2.8 + 14i at 15° from c."]}, "run_times": {"this_property": ["r²SCAN single point with independent-particle optics (6 atoms, 648 k-points, 324-point k-mesh for the optics, 91 bands, k·p interpolation between the k-points): 77 s on 4 vCPUs (AMD EPYC)."]}}